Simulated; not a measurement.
{"formula": "Mg2AgZn16", "space_group": "R3m", "property": "orbital make-up of the electronic states", "method": {"name": "r²SCAN, with Löwdin's projections of the states", "program": "our DFT code", "known_error": "In our tests on 61 crystals, our DFT code and VASP agreed within 0.05 eV on a centre and 1 point on a share nine times in ten, but another choice of orbitals often changes a share by 10 to 60% of itself, and typically moves a centre by 0.1 eV, or by 0.3 for an early metal's d and 0.7 for a metal's p."}, "notes": ["Our DFT code projects the states on free atoms' orbitals, made orthogonal by Löwdin's method, and our own script averages over energy, so counts and shares are approximate.", "A shell's centre is the mean energy of the middle 80% of its filled states, over all its element's atoms, and its marks are the means around their 10% and 90% points. Its count includes its share of the bonds, so a formally empty shell has one too.", "In our tests against measurement (in arXiv:1505.05245 and arXiv:2007.11150), r²SCAN put the d states of Zn and Cd 1.6 to 3.2 eV too high.", "Energies are from the Fermi level, and states are counted down to −12 eV, or −17 for Zn 3d. A shell may have gaps between its marks, so its centre is a mean and needn't be a level. Weight in a distant band can pull a mark far out, and the centre too.", "Densities of states are of both spins, and are converged to about 5%, except beside narrow peaks and in dips. Those at the Fermi level are averaged over about 0.1 eV, so beside a steep edge they take in its tail."], "caution": "Some of these results are doubtful; see the notes after them.", "structure": {"cell": {"a": 8.891, "c": 12.784}, "sites": [["Mg", "3a", 0, 0, 0], ["Mg", "3a", 0, 0, 0.3031], ["Ag", "3a", 0, 0, 0.5458], ["Zn", "3a", 0, 0, 0.7631], ["Zn", "9b", 0.1619, 0.8381, 0.1355], ["Zn", "9b", 0.1688, 0.8312, 0.4826], ["Zn", "9b", 0.1713, 0.8287, 0.8285], ["Zn", "18c", 0.0294, 0.362, 0.3154]], "relaxed_in": "r²SCAN", "starting_structure": "a calculated one from the Alexandria database"}, "values": {"filled_shells": {"Ag 4d": {"electrons_per_atom": 9.9, "centre_eV": -5.51, "lower_mark_eV": -6.8, "upper_mark_eV": -4.6}, "Zn 3d": {"electrons_per_atom": 10.0, "centre_eV": -8.05, "lower_mark_eV": -8.8, "upper_mark_eV": -7.5}}, "states_at_the_fermi_level_per_eV_per_atom": 0.26, "mean_states_per_eV_per_atom_in_ranges_from_the_fermi_level": {"−1.5 to 0 eV": 0.24, "−0.3 to 0 eV": 0.24, "0 to 0.3 eV": 0.27, "0 to 1.5 eV": 0.25}, "shares_at_the_fermi_level_percent": {"Zn 3d": 2, "Ag 4d": 1, "the rest": 97}, "states_at_the_fermi_level_per_eV_per_atom_of_its_element": {"Ag 4d": 0.037, "Zn 3d": 0.007}}, "ground_state": {"method": "r²SCAN", "program": "our DFT code", "energy_above_hull_meV_per_atom": 40, "magnetic_order": "none"}, "notes_on_the_results": {"notes": ["Within 1.5 eV of the Fermi level the density of states, per eV and atom and averaged over about 0.1 eV, is highest (0.30) at −0.40 eV. Within 1.5 eV of the Fermi level it is lowest (0.18) at −0.80 eV.", "The rest of the states lies in shells that aren't named, such as most elements' outer s, or in no orbital, as between the atoms. At the Fermi level it is so large that the named shells are a poor description. Most metals' empty p shells aren't projected on, so their neighbours' counts and shares take in part of that weight."]}, "run_times": {"this_property": ["Our DFT code, r²SCAN single point with density of states (19 atoms, 6×6×6 k-mesh, 10×10×10 k-mesh for the density of states): 41 s on 16 vCPUs (AMD EPYC)."]}}